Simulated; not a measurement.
{"molecule": "RuCl2(CO)2", "what": "How dicarbonyldichlororuthenium ionises, takes up an electron and breaks into ions, in the gas", "formula": "C2Cl2O2Ru", "ligands": {"CO": "carbonyl"}, "about": "Each species is calculated as one molecule in vacuum, in its lowest form found. Molecules are chosen to fill series, and some have never been made.", "series": ["The ions of MCl2(CO)2, in the gas", "The ions of Ru(CO)2X2, in the gas", "The ions of RuClₙ(CO)2, in the gas", "The ions of RuCl2(CO)ₙ, in the gas", "Ions by the loss of Cl from MCl2(CO)2, in the gas", "Ions by the loss of X from Ru(CO)2X2, in the gas", "Ions by the loss of Cl from RuCl2(CO)ₙ, in the gas", "Ions by the loss of CO from MCl2(CO)2, in the gas", "Ions by the loss of CO from Ru(CO)2X2, in the gas", "Ions by the loss of CO from RuClₙ(CO)2, in the gas", "Ions by the loss of CO from RuCl2(CO)ₙ, in the gas"], "method": {"program": "PySCF 2.15.1, with density fitting. Our own code converges most of its orbitals, by direct minimisation, moves the atoms, and does some of its sums in a faster order.", "structures": "Relaxed in ωB97X-D3(BJ) and def2-TZVP (def2-SVP on C and H past 12 atoms), with core potentials beyond Kr, and with diffuse s and p functions for an anion. Differences of its forces gave the harmonic vibrations. Hirshfeld's charges and spins rest on spherical, spin-restricted Hartree–Fock atoms in their ground configurations, with fractional fillings.", "search": "A neutral's shapes, conformers and spins were searched with the learned potential OrbMol-v2, and then with DFT. Each ion was relaxed in its likely spins, first in def2-SVP, from the neutral's structure, from forms that the potential proposed and, with up to 8 atoms, from stretched and bent ones. It's the lowest form that any start reached, even if its bonds changed. Other isomers weren't searched for, and may lie lower.", "energies": "Differences of single points on those structures, with all electrons and scalar relativity (X2C), in x2c-TZVPPall with diffuse s, p and d functions (on H, x2c-TZVPall with a diffuse s). Each electronic state is the lowest found in ωB97X-D3(BJ), and the other methods start from it. Open shells are unrestricted, and so is a singlet where that was found to lower it. The main method is ωB97M-V, whose VV10 term is added after convergence, and B2GP-PLYP is a double hybrid. Each species has the spin that is lowest in ωB97M-V, unless all three other functionals put another lower. PBE0, and r²SCAN more so, tend to spread a hole or an extra electron too widely, which makes such ions too stable. An anion counts only if it holds its electron, in ωB97M-V and at its own structure, since the energy of one that doesn't depends on the basis.", "CCSD(T)": "On BHandHLYP's determinant of the same state, in x2c-QZVPPall with diffuse s to f functions (on H, x2c-TZVPPall with diffuse s and p). The empty orbitals are cut to the natural ones with fillings over about 10⁻⁴, and MP2 adds the rest. The valence is correlated, with the outer core of groups 1 to 12 and the filled d shell of groups 13 and 14. It isn't extrapolated to a complete basis.", "shared_terms": "Every method's value includes the same spin–orbit shift, from two-component X2C with Boettger's screening, in a split-valence basis, with 30% exact and 70% non-collinear Slater exchange, whose spin part is scaled where a transition metal's spin would otherwise change. In tests that scaling itself lowered a state by up to 0.14 eV (2% of an ionisation energy), and which states had it isn't recorded. The shift can also miss much of a degenerate level's lowering, which matters most in small radicals of heavy metals. Adiabatic values and thresholds are for 0 K, with the same unscaled zero-point energies. Vertical ones have none. An affinity is positive where the anion lies below the neutral.", "neutrals_whose_search_was_refined_in_PBE0-D3(BJ)_in_dft": ["RuCl(CO)2", "CO"]}, "checks_against_measurements": ["On 24 measured vertical ionisation energies of transition metals' compounds (d⁰ and d¹⁰ halides and oxides, metallocenes and two carbonyls), ωB97M-V is off by a mean of 0.22 eV (2.3%), which passes the limit of 5% that was set beforehand, as do its trends. It had no case like this one, so this counts as unchecked.", "On 23 measured adiabatic ionisation energies of transition metals' compounds (small oxides, carbonyls, Cp compounds and three monofluorides), ωB97M-V is off by a mean of 0.22 eV (2.9%), which passes the limit of 5% that was set beforehand, as do its trends. It had no case like this one, so this counts as unchecked.", "On 36 measured adiabatic electron affinities of transition metals' compounds (mostly oxides and carbonyls, with only two halides), ωB97M-V is off by a mean of 0.20 eV (9.8%), which passes the limit of 12% that was set beforehand, as do its trends. It had no case like this one, so this counts as unchecked.", "On 14 measured vertical detachment energies (two thirds of them of metal halides' closed-shell anions), ωB97M-V is off by a mean of 0.13 eV (2.7%), but that is too few to judge. It gave no value for 1 more. Its mean signed error is -2.0%, and its largest is 0.22 eV. Its differences between related molecules are 17% off, and 5 of the 5 that are clearly not zero have the right sign. The other methods' mean errors are PBE0-D3(BJ) 11.1% on 14, r²SCAN-D4 15.0% on 14, B2GP-PLYP-D3(BJ) 5.4% on 14, CCSD(T) 1.2% on 14.", "On 16 measured thresholds of dissociative ionisation (of halomethanes, three hydrides and three carbonyls), ωB97M-V is off by a mean of 0.25 eV (2.1%), which passes the limit of 3% that was set beforehand, as do its trends. It had no case like this one, so this counts as unchecked.", "Vertical affinities and the other thresholds have no check of their own."], "check_of_the_search": "120 of these molecules, of up to 25 atoms, were drawn at random and calculated again from other starts, with twice the search. Of 63 main-group ones, 59 kept their ionisation energies and adiabatic affinity within 0.05 eV (about 0.5% of an ionisation energy), and in 1 a value changed by over 0.2 eV or only one search found the ion. Of 57 with a transition metal, 54 kept their ionisation energies and adiabatic affinity within 0.05 eV (about 0.5% of an ionisation energy), and in none a value changed by over 0.2 eV or only one search found the ion.", "check_in_a_second_code": "Psi4 1.11 repeated ωB97M-V's single points for 56 small molecules drawn at random, from its own first guess and with no search for the electronic state. Of 99 adiabatic ionisation energies and affinities, 88 agree within 0.02 eV (about 0.2% of an ionisation energy, or 1% of an affinity), and 9 differ by over 0.1 eV. In 8 of those Psi4's total energies are the higher, as they would be if it stopped in a higher state. The median difference is 0.3 meV. ", "doubts": ["Some of these results are doubtful; see the notes after them."], "ionisation": {"vertical_ionisation_energy": {"eV": {"ωB97M-V": 9.68, "PBE0-D3(BJ)": 9.51, "r²SCAN-D4": 9.36, "B2GP-PLYP-D3(BJ)": 9.53, "CCSD(T)": 9.63}, "agreement": "They agree on its sign, and span 0.32 eV (3% of ωB97M-V's).", "of_which_eV": {"spin–orbit": -0.04}}, "adiabatic_ionisation_energy": {"eV": {"ωB97M-V": 9.38, "PBE0-D3(BJ)": 9.33, "r²SCAN-D4": 9.31, "B2GP-PLYP-D3(BJ)": 9.41, "CCSD(T)": 9.44}, "agreement": "They agree on its sign, and span 0.13 eV (1% of ωB97M-V's).", "of_which_eV": {"zero-point": 0.0, "spin–orbit": -0.03}}, "the_ion's_relaxation_from_the_neutral's_structure_in_ωB97M-V_eV": -0.3, "the_orbital_that_is_emptied_in_ωB97M-V": {"percent_on": {"Cl 3p": 52, "Ru 4d": 42}, "rms_radius_Å": 2.0, "without_that_electron_it_is_a": "doublet"}}, "attachment": {"vertical_electron_affinity": {"eV": {"ωB97M-V": 2.08, "PBE0-D3(BJ)": 2.11, "r²SCAN-D4": 2.06, "B2GP-PLYP-D3(BJ)": 2.18, "CCSD(T)": 2.1}, "agreement": "They agree on its sign, and span 0.12 eV (6% of ωB97M-V's).", "of_which_eV": {"spin–orbit": 0.03}}, "adiabatic_electron_affinity": {"eV": {"ωB97M-V": 3.25, "PBE0-D3(BJ)": 3.2, "r²SCAN-D4": 3.16, "B2GP-PLYP-D3(BJ)": 3.32, "CCSD(T)": 3.29}, "agreement": "They agree on its sign, and span 0.16 eV (5% of ωB97M-V's).", "of_which_eV": {"zero-point": 0.02, "spin–orbit": 0.01}}, "anion's_vertical_detachment_energy": {"eV": {"ωB97M-V": 4.56, "PBE0-D3(BJ)": 4.45, "r²SCAN-D4": 4.36, "B2GP-PLYP-D3(BJ)": 4.85, "CCSD(T)": 4.67}, "agreement": "They agree on its sign, and span 0.49 eV (11% of ωB97M-V's).", "of_which_eV": {"spin–orbit": -0.01}}, "the_ion's_relaxation_from_the_neutral's_structure_in_ωB97M-V_eV": -1.17, "the_extra_electron's_orbital_in_the_relaxed_anion_in_ωB97M-V": {"percent_on": {"Ru 4d": 58, "Cl 3p": 30, "O 2p": 6, "C 2p": 4}, "rms_radius_Å": 1.8, "without_that_electron_it_is_a": "triplet"}}, "breaking": {"a_threshold_is": "The least energy that an electron has to bring, for two parts at rest in their lowest forms. An ion can appear later than that, since no barrier or rate of breaking is calculated, and attachment happens only at the molecule's resonances, which aren't calculated either. A negative threshold means that the step gives out energy. To break a bond into neutrals or an ion pair, an electron usually has to excite the molecule first, which can take several eV more than the energy given. Only the breaks that are listed were calculated, and another, such as one within a ligand or the loss of H2 or HX, may need less.", "breaks": [{"parts": [{"species": "RuCl(CO)2", "name": "dicarbonylchlororuthenium", "spins": {"RuCl(CO)2": "doublet"}, "notes": ["Its ions weren't calculated here."]}, {"species": "Cl", "name": "chlorine atom", "spins": {"Cl": "doublet", "Cl⁺": "triplet", "Cl⁻": "singlet"}, "in_ωB97M-V_eV": {"adiabatic ionisation energy": 12.99, "adiabatic electron affinity": 3.59}}], "thresholds": [{"bond dissociation energy at 0 K": "RuCl2(CO)2 → RuCl(CO)2 + Cl", "eV": {"ωB97M-V": 2.81, "PBE0-D3(BJ)": 2.83, "r²SCAN-D4": 2.98, "B2GP-PLYP-D3(BJ)": 2.81, "CCSD(T)": 2.83}, "agreement": "They agree on its sign, and span 0.17 eV (6% of ωB97M-V's).", "of_which_eV": {"zero-point": -0.05, "spin–orbit": -0.04}}, {"dissociative ionisation": "e⁻ + RuCl2(CO)2 → RuCl(CO)2 + Cl⁺ + 2 e⁻", "eV": {"ωB97M-V": 15.8, "PBE0-D3(BJ)": 15.81, "r²SCAN-D4": 16.01, "B2GP-PLYP-D3(BJ)": 15.7, "CCSD(T)": 15.73}, "agreement": "They agree on its sign, and span 0.31 eV (2% of ωB97M-V's).", "of_which_eV": {"zero-point": -0.05, "spin–orbit": -0.02}, "dissociation_energy_of_RuCl2(CO)2⁺_into_these_in_ωB97M-V_eV": 6.42}, {"dissociative attachment": "e⁻ + RuCl2(CO)2 → RuCl(CO)2 + Cl⁻", "eV": {"ωB97M-V": -0.77, "PBE0-D3(BJ)": -0.69, "r²SCAN-D4": -0.59, "B2GP-PLYP-D3(BJ)": -0.7, "CCSD(T)": -0.7}, "agreement": "They agree on its sign, and span 0.18 eV (23% of ωB97M-V's).", "of_which_eV": {"zero-point": -0.05, "spin–orbit": 0.0}, "dissociation_energy_of_RuCl2(CO)2⁻_into_these_in_ωB97M-V_eV": 2.47}]}, {"parts": [{"species": "RuCl2(CO)", "name": "carbonyldichlororuthenium", "spins": {"RuCl2(CO)": "triplet", "RuCl2(CO)⁺": "quartet", "RuCl2(CO)⁻": "doublet"}, "in_ωB97M-V_eV": {"adiabatic ionisation energy": 9.28, "adiabatic electron affinity": 3.15}}, {"species": "CO", "name": "carbon monoxide", "spins": {"CO": "singlet", "CO⁺": "doublet"}, "in_ωB97M-V_eV": {"adiabatic ionisation energy": 14.21}, "notes": ["No form of CO⁻ was found that holds its electron and lies less than 1 eV above CO, in ωB97X-D3(BJ) and without zero-point energy."]}], "thresholds": [{"bond dissociation energy at 0 K": "RuCl2(CO)2 → RuCl2(CO) + CO", "eV": {"ωB97M-V": 1.39, "PBE0-D3(BJ)": 1.69, "r²SCAN-D4": 1.89, "B2GP-PLYP-D3(BJ)": 1.84, "CCSD(T)": 1.6}, "agreement": "They agree on its sign, and span 0.50 eV (36% of ωB97M-V's).", "of_which_eV": {"zero-point": -0.11, "spin–orbit": -0.01}}, {"dissociative ionisation": "e⁻ + RuCl2(CO)2 → RuCl2(CO)⁺ + CO + 2 e⁻", "eV": {"ωB97M-V": 10.67, "PBE0-D3(BJ)": 10.86, "r²SCAN-D4": 10.96, "B2GP-PLYP-D3(BJ)": 11.03, "CCSD(T)": 10.84}, "agreement": "They agree on its sign, and span 0.36 eV (3% of ωB97M-V's).", "of_which_eV": {"zero-point": -0.11, "spin–orbit": -0.01}, "dissociation_energy_of_RuCl2(CO)2⁺_into_these_in_ωB97M-V_eV": 1.29}, {"dissociative ionisation": "e⁻ + RuCl2(CO)2 → RuCl2(CO) + CO⁺ + 2 e⁻", "eV": {"ωB97M-V": 15.6, "PBE0-D3(BJ)": 15.66, "r²SCAN-D4": 15.73, "B2GP-PLYP-D3(BJ)": 15.87, "CCSD(T)": 15.6}, "agreement": "They agree on its sign, and span 0.27 eV (2% of ωB97M-V's).", "of_which_eV": {"zero-point": -0.11, "spin–orbit": -0.01}, "dissociation_energy_of_RuCl2(CO)2⁺_into_these_in_ωB97M-V_eV": 6.22}, {"dissociative attachment": "e⁻ + RuCl2(CO)2 → RuCl2(CO)⁻ + CO", "eV": {"ωB97M-V": -1.76, "PBE0-D3(BJ)": -1.38, "r²SCAN-D4": -1.22, "B2GP-PLYP-D3(BJ)": -1.54, "CCSD(T)": -1.7}, "agreement": "They agree on its sign, and span 0.54 eV (31% of ωB97M-V's).", "of_which_eV": {"zero-point": -0.12, "spin–orbit": -0.01}, "dissociation_energy_of_RuCl2(CO)2⁻_into_these_in_ωB97M-V_eV": 1.49}, {"ion pair": "e⁻ + RuCl2(CO)2 → RuCl2(CO)⁻ + CO⁺ + e⁻", "eV": {"ωB97M-V": 12.46, "PBE0-D3(BJ)": 12.6, "r²SCAN-D4": 12.61, "B2GP-PLYP-D3(BJ)": 12.49, "CCSD(T)": 12.3}, "agreement": "They agree on its sign, and span 0.31 eV (2% of ωB97M-V's).", "of_which_eV": {"zero-point": -0.12, "spin–orbit": -0.01}}]}], "notes": ["Some or all of the channels that give an ion of RuCl(CO)2 are missing here, and they may need much less than those given."]}, "structures": [{"species": "RuCl2(CO)2", "spin": "singlet", "spins_relaxed": ["singlet", "triplet", "quintet"], "starts_relaxed": {"by the learned potential": 30, "by DFT": 17}, "in_ωB97X-D3(BJ)": {"parts": [{"part": "Ru", "count": 1, "Hirshfeld_charge_e": 0.48}, {"part": "Cl", "count": 2, "distances_Å": {"Ru–Cl": 2.278}, "Hirshfeld_charge_e": -0.28}, {"part": "CO", "count": 2, "distances_Å": {"Ru–C": 1.812}, "Hirshfeld_charge_e": 0.04}], "angles_degrees": {"C–Ru–C": [88], "C–Ru–Cl": [100], "Cl–Ru–Cl": [153]}, "zero_point_energy_eV": 0.542, "harmonic_wavenumbers_cm⁻¹": "60 72 97 112 125 363 401 442 451 484 542 556 687 2146 2206", "atoms_Å": "Ru 0.000 0.000 0.000; Cl 2.260 -0.129 0.253; Cl -1.883 0.345 -1.234; C -0.420 0.964 1.476; O -0.684 1.561 2.404; C -0.497 -1.482 0.917; O -0.809 -2.407 1.496"}}, {"species": "RuCl2(CO)2⁺", "spin": "doublet", "⟨S²⟩_in_ωB97M-V": 0.77, "spins_relaxed": ["doublet", "quartet"], "electronic_energies_of_other_low_spins_over_this_one_eV": {"quartet": {"ωB97M-V": -0.07, "PBE0-D3(BJ)": 0.06, "r²SCAN-D4": 0.2, "B2GP-PLYP-D3(BJ)": 0.17}}, "starts_relaxed": {"by the learned potential": 28, "by DFT": 16}, "in_ωB97X-D3(BJ)": {"parts": [{"part": "Ru", "count": 1, "Hirshfeld_charge_e": 0.63, "Hirshfeld_spin": 0.47}, {"part": "Cl", "count": 2, "distances_Å": {"Ru–Cl": 2.204}, "Hirshfeld_charge_e": -0.03, "Hirshfeld_spin": 0.26}, {"part": "CO", "count": 2, "distances_Å": {"Ru–C": 1.875}, "Hirshfeld_charge_e": 0.22, "Hirshfeld_spin": 0.0}], "angles_degrees": {"C–Ru–C": [86], "C–Ru–Cl": [96], "Cl–Ru–Cl": [162]}, "zero_point_energy_eV": 0.54, "harmonic_wavenumbers_cm⁻¹": "59 79 92 106 134 398 410 411 423 465 468 499 622 2241 2305", "atoms_Å": "Ru 0.000 0.000 0.000; Cl 2.049 -0.081 0.809; Cl -1.714 0.274 -1.358; C -0.782 0.825 1.491; O -1.255 1.305 2.386; C -0.586 -1.618 0.746; O -0.943 -2.576 1.202"}}, {"species": "RuCl2(CO)2⁻", "spin": "doublet", "⟨S²⟩_in_ωB97M-V": 0.76, "spins_relaxed": ["doublet", "quartet"], "starts_relaxed": {"by the learned potential": 24, "by DFT": 9}, "in_ωB97X-D3(BJ)": {"parts": [{"part": "Ru", "count": 1, "Hirshfeld_charge_e": 0.26, "Hirshfeld_spin": 0.99}, {"part": "Cl", "count": 2, "distances_Å": {"Ru–Cl": 2.401}, "Hirshfeld_charge_e": -0.46, "Hirshfeld_spin": 0.01}, {"part": "CO", "count": 2, "distances_Å": {"Ru–C": 1.847}, "Hirshfeld_charge_e": -0.17, "Hirshfeld_spin": 0.0}], "angles_degrees": {"C–Ru–C": [92], "C–Ru–Cl": [88, 180], "Cl–Ru–Cl": [91]}, "zero_point_energy_eV": 0.52, "harmonic_wavenumbers_cm⁻¹": "38 92 95 96 137 290 324 456 496 514 527 528 673 2022 2107", "atoms_Å": "Ru 0.000 0.000 0.000; Cl 1.804 -0.879 -1.318; Cl -0.547 1.598 -1.706; C -1.387 0.682 1.010; O -2.248 1.100 1.648; C 0.424 -1.231 1.310; O 0.679 -1.993 2.132"}}], "notes_on_the_results": {"doubts": ["The methods disagree on the spin of RuCl2(CO)2⁺: the quartet is lower in ωB97M-V, by up to 0.07 eV. The relaxed RuCl2(CO)2⁺ is taken as the doublet in every method.", "The doublet of RuCl2(CO)⁺ lies too close to its quartet to be sure of its spin."]}, "run_times": ["search over shapes, conformers and spins, with the learned potential OrbMol-v2, 2 runs (5 to 7 atoms): 29 to 54 s each on 4 vCPUs (AMD EPYC).", "ωB97X-D3(BJ) relaxations of a neutral species, with its vibrations, and its single points in four functionals and with spin–orbit coupling, and its ions at that structure, its Hartree–Fock orbitals and its dipole in small fields, in PySCF (7 atoms): 1,454 s on 8 vCPUs (AMD EPYC).", "CCSD(T) in a quadruple-zeta basis, in PySCF, 6 runs (7 atoms): 463 to 4,339 s each on 32 vCPUs (AMD EPYC, Intel Xeon).", "search over the ions' shapes, conformers and spins, with the learned potential OrbMol-v2, 2 runs (5 to 7 atoms): 34 to 46 s each on 4 vCPUs (AMD EPYC, Intel Xeon).", "ωB97X-D3(BJ) relaxations of a cation, with its vibrations, and its single points in four functionals and with spin–orbit coupling, in PySCF (7 atoms): 1,482 s on 8 vCPUs (Intel Xeon).", "ωB97X-D3(BJ) relaxations of an anion, with its vibrations, and its single points in four functionals and with spin–orbit coupling, in PySCF (7 atoms): 1,852 s on 8 vCPUs (Intel Xeon).", "ωB97X-D3(BJ) relaxations of a neutral species, with its vibrations, and its single points in four functionals and with spin–orbit coupling, in PySCF (6 atoms): 340 s on 8 vCPUs (AMD EPYC).", "CCSD(T) in a quadruple-zeta basis, in PySCF, 7 runs (5 to 6 atoms): 919 to 2,507 s each on 16 vCPUs (AMD EPYC).", "ωB97X-D3(BJ) relaxations of a neutral species, with its vibrations, and its single points in four functionals and with spin–orbit coupling, and its ions at that structure, its Hartree–Fock orbitals and its dipole in small fields, in PySCF, 3 runs (1 to 5 atoms): 20 to 1,725 s each on 4 vCPUs (AMD EPYC, Intel Xeon).", "CCSD(T) in a quadruple-zeta basis, in PySCF, 5 runs (1 to 2 atoms): 6 to 11 s each on 4 vCPUs (AMD EPYC).", "ωB97X-D3(BJ) relaxations of a cation, with its vibrations, and its single points in four functionals and with spin–orbit coupling, in PySCF, 3 runs (1 to 5 atoms): 14 to 1,551 s each on 4 vCPUs (AMD EPYC).", "ωB97X-D3(BJ) relaxations of an anion, with its vibrations, and its single points in four functionals and with spin–orbit coupling, in PySCF, 2 runs (1 to 5 atoms): 13 to 1,294 s each on 4 vCPUs (AMD EPYC, Intel Xeon).", "ωB97X-D3(BJ) relaxations of an anion, in PySCF (2 atoms): 14 s on 4 vCPUs (AMD EPYC)."]}